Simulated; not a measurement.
{"formula": "Li6TeO6", "space_group": "R-3", "property": "lattice thermal conductivity", "of": {"temperature_K": 300}, "method": {"name": "the phonons' Boltzmann equation with three-phonon, four-phonon and isotope scattering, and wave-like tunnelling between branches, on forces from r²SCAN", "program": "The DFT code, phono3py 4.13 and FourPhonon 1.3, with our own scripts for the force constants", "known_error": "In our test of r²SCAN near 300 K on 7 crystals with such strongly damped phonons, it was typically a factor of 1.4 from the measured value, and mostly too low."}, "notes": ["The conductivity is a mean over directions, for the perfect lattice as it is at 0 K, whether or not that survives to this temperature.", "The force constants were fitted to the forces in 108 randomly displaced supercells, with Born charges found by perturbation theory with r²SCAN.", "The strongest bonds set the cubic forces' share, which says little of a loosely held atom.", "The carriers' medians are weighted by the heat that each mode carries, and that of the free path needn't be the product of the other two. These medians follow whichever modes still carry the heat, so more scattering can raise them.", "Branches are counted from the lowest at each wavevector.", "The phonons' mesh has 525 wavevectors, and a listed mode's share of the heat is that of all its equivalent wavevectors together. The modes nearest Γ also stand for the longer waves that the mesh misses, so their shares, and those of the lowest frequencies, depend on the mesh. The four-phonon rates are sampled at random, so the lifetime and share of a mode that is scattered mostly that way can be far off.", "Tunnelling between branches is in the conductivity, and is left out of the shares of the heat and of the medians.", "Wavevectors q are in the reciprocal axes of the conventional cell.", "The values leave out spin–orbit coupling.", "The remaining notes are on the crystal's structure and ground state.", "The gap in r²SCAN is typically 20 to 30% too narrow, by our tests."], "caution": "Some of these results are doubtful; see the notes after them.", "structure": {"cell": {"a": 7.889, "c": 6.96}, "sites": [["Li", "18f", 0.0272, 0.2685, 0.6731], ["Te", "3a", 0, 0, 0], ["O", "18f", 0.0642, 0.225, 0.1592]], "relaxed_in": "r²SCAN", "starting_structure": "a measured one from the Crystallography Open Database"}, "values": {"conductivity_W_per_m_K": 4.3, "conductivity_by_axis_W_per_m_K": {"a": 4.6, "b": 4.6, "c": 3.9}, "isotopically_pure_conductivity_W_per_m_K": 4.3, "conductivity_in_100_nm_grains_W_per_m_K": 3.3, "conductivity_by_axis_within_one_100_nm_grain_W_per_m_K": {"a": 3.4, "b": 3.4, "c": 3.0}, "frequency_below_which_heat_is_carried_in_100_nm_grains_cm-1": {"50%": 79, "90%": 332}, "percent_of_heat_by_the_lowest_three_branches_in_100_nm_grains": 81, "lattice_thermal_diffusivity_mm2_per_s": 1.4, "isochoric_heat_capacity_MJ_per_m3_K": 3.1, "heat_carriers": {"median_free_path_nm": 24, "median_speed_km_per_s": 4.6, "median_lifetime_ps": 4.7, "percent_of_heat_capacity_that_carries_half_the_heat": 0.46}, "frequency_below_which_heat_is_carried_cm-1": {"50%": 64, "90%": 235}, "percent_of_heat_by_frequency_cm-1": {"0 to 50": 36, "50 to 100": 38, "100 to 150": 13, "150 to 200": 3, "200 to 250": 1, "250 to 300": 1, "300 to 350": 2, "350 to 400": 2, "400 to 450": 1, "over 450": 4}, "percent_of_heat_by_branch": {"1": 22, "2": 47, "3": 18, "4": 1, "5": 1, "6": 1, "7 to 39": 10}, "modes_that_carry_the_most_heat": [{"branch": 2, "at": "q = (1/5, 0, 0)", "equivalent_wavevectors": 6, "frequency_cm-1": 40, "speed_km_per_s": 5.5, "lifetime_ps": 29, "percent_of_heat": 18.5}, {"branch": 3, "at": "q = (1/5, 0, 0)", "equivalent_wavevectors": 6, "frequency_cm-1": 60, "speed_km_per_s": 6.2, "lifetime_ps": 5.7, "percent_of_heat": 4.7}, {"branch": 3, "at": "q = (0, 1/5, 1/7)", "equivalent_wavevectors": 6, "frequency_cm-1": 61, "speed_km_per_s": 6.1, "lifetime_ps": 5.6, "percent_of_heat": 3.5}, {"branch": 1, "at": "q = (1/5, 0, 0)", "equivalent_wavevectors": 6, "frequency_cm-1": 31, "speed_km_per_s": 4.7, "lifetime_ps": 7.5, "percent_of_heat": 3.5}, {"branch": 1, "at": "q = (0, 1/5, 1/7)", "equivalent_wavevectors": 6, "frequency_cm-1": 49, "speed_km_per_s": 4.5, "lifetime_ps": 9.3, "percent_of_heat": 3.1}, {"branch": 2, "at": "q = (1/5, 0, 1/7)", "equivalent_wavevectors": 6, "frequency_cm-1": 41, "speed_km_per_s": 3.6, "lifetime_ps": 13, "percent_of_heat": 2.7}, {"branch": 2, "at": "q = (0, 1/5, 1/7)", "equivalent_wavevectors": 6, "frequency_cm-1": 53, "speed_km_per_s": 5.9, "lifetime_ps": 4.5, "percent_of_heat": 2.6}, {"branch": 3, "at": "q = (0, 0, 1/7)", "equivalent_wavevectors": 2, "frequency_cm-1": 36, "speed_km_per_s": 5.2, "lifetime_ps": 18, "percent_of_heat": 2.3}], "heat_capacity_weighted_anharmonic_linewidth_percent_of_frequency": 6.1, "cubic_forces_at_classical_thermal_displacements_percent_of_harmonic": 17, "four_phonon_percent_of_heat_carrying_phonons_scattering": 23, "tunnelling_percent_of_conductivity": 17}, "ground_state": {"method": "r²SCAN", "program": "dft", "energy_above_hull_meV_per_atom": 0, "magnetic_order": "none"}, "notes_on_the_results": {"notes": ["The conductivity would be 29% higher without four-phonon scattering, and unchanged in the relaxation-time approximation.", "Our own correction for the longest sound waves, which phono3py's mesh samples poorly, gives 16% of the conductivity.", "The grains' walls are taken to scatter every phonon. The conductivity in grains includes 0.70 W/(m K) of tunnelling, which was calculated again with the walls' scattering added to the modes' widths. The values by axis within one grain include tunnelling.", "Tunnelling isn't calculated again for the mean values without four-phonon scattering and with one isotope of each element, but is held at 0.71 W/(m K).", "By the fitted force constants, the lowest optical mode at Γ is 122 cm⁻¹, moving the atoms mostly perpendicular to c, with 53% of its kinetic energy on O and 47% on Li; and the lowest mode of the waves that double the cell, at q = (1/2, 0, 1/2), is 61 cm⁻¹, moving the atoms mostly perpendicular to c, with 51% of its kinetic energy on Te, 37% on O and 12% on Li. A mode can be low because its atoms are heavy, so these shares needn't show which atom is held most loosely.", "At 300 K its phonons are strongly damped. Heat then also shifts their frequencies, which is left out, and can change the value by a third or more.", "A separate calculation of its harmonic spectrum, by frozen waves, found no imaginary mode at its own wavevectors.", "The remaining notes are on the crystal's structure and ground state.", "Learned potentials relaxed some other structures of this formula and put them higher, and DFT didn't calculate them, so one may still be lower."]}, "run_times": {"this_property": ["Drawing of randomly displaced supercells: 2 s on 4 vCPUs (Intel Xeon).", "r²SCAN single point, 42 runs: from 4 s (65 atoms, 2×2×2 k-mesh) to 10 s (65 atoms, 9 k-points) on 16 vCPUs (AMD EPYC), summing to 5.1 min.", "r²SCAN single point, 70 runs: from 7 s (39 atoms, 2×2×2 k-mesh) to 19 s (65 atoms, 6 k-points) on 4 vCPUs (AMD EPYC), summing to 15 min.", "r²SCAN DFPT permittivity and Born charges with their ground state (13 atoms, 100 k-points, further k-points of its own for the field's response): 10 s on 16 vCPUs (AMD EPYC).", "phono3py and FourPhonon, phonon Boltzmann transport with three-phonon scattering and randomly sampled four-phonon processes, after a fit of force constants to given forces (13 atoms, 525 three-phonon q-points): 5.2 min on 16 vCPUs (AMD EPYC).", "Together these used 3.8 vCPU-hours."]}}